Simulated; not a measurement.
{"formula": "BaAg2O2", "space_group": "I4_1/amd", "property": "lattice thermal conductivity", "of": {"temperature_K": 600}, "method": {"name": "the phonons' Boltzmann equation with three-phonon, four-phonon and isotope scattering, and wave-like tunnelling between branches, on forces from r²SCAN", "program": "The DFT code, phono3py 4.13 and FourPhonon 1.3, with our own scripts for the force constants", "known_error": "In our tests near 300 K, some in PBEsol, crystals that were too anharmonic for this method or had imaginary modes came out at 0.3 to 4 times the measured value."}, "notes": ["The crystal is taken as perfectly ordered, and any mixing of its elements on one kind of site, as in a solid solution, would usually lower the conductivity, and greatly if their masses differ widely.", "Wavevectors q are in the reciprocal axes of the conventional cell.", "The remaining notes are on the crystal's structure and ground state.", "r²SCAN puts Cu's and Ag's filled d levels too high, so such a compound's gap is typically 0.8 to 1.5 eV too narrow, and can close."], "caution": "Some of these results are doubtful; see the notes after them.", "values": {"conductivity_W_per_m_K": null}, "structure": {"origin_choice": 2, "cell": {"a": 5.856, "c": 10.813}, "sites": [["Ag", "8c", 0, 0, 0], ["Ba", "4b", 0, 0.25, 0.375], ["O", "8e", 0, 0.25, 0.1363]], "relaxed_in": "r²SCAN", "starting_structure": "a calculated one from the Materials Project"}, "ground_state": {"method": "r²SCAN", "program": "dft", "energy_above_hull_meV_per_atom": 17, "magnetic_order": "none"}, "notes_on_the_results": {"notes": ["The conductivity isn't settled, since in displacements as large as thermal motion's at 600 K the cubic forces are 34.2% of the harmonic ones, and we trust force constants of the lattice at rest only up to 30%. The fitted force constants give no imaginary phonon.", "Its phonons' widths are on average 23.9% of their frequencies, counting none as over 100%, where we trust this perturbation theory only up to 8%. Without four-phonon scattering, whose calculated rates are unsure once they are so high, the mean width would be 12.4%. The solution itself came to 0.76 W/(m K), as a mean over directions. That and the figures below may be far off, and count as no values. In our tests, crystals that were too anharmonic mostly came out at 0.4 to 0.9 times their measured conductivities, but CuI at 4 times. The force constants were fitted to the forces in 82 randomly displaced supercells, with Born charges found by perturbation theory with r²SCAN.", "By direction, the solution came to 0.74 W/(m K) in the plane of a and b, and 0.81 along c.", "The heat capacity is 2.17 MJ/(m³ K). In displacements as large as classical thermal motion's, the cubic forces are 34% of the harmonic ones. The strongest bonds set that figure, which says little of a loosely held atom. Over all the modes, most of which carry little heat, the phonons' widths are on average 23.9% of their frequencies, and would be 12.4% without four-phonon scattering. Four-phonon collisions make 35% of the scattering of those that carry the heat.", "Half of the heat is carried by phonons below 39 cm⁻¹, and nine tenths below 209, in a spectrum that reaches 569 and whose widest gap runs from 243 to 385. Half is carried by free paths of over 2.5 nm, in modes that hold 2.3% of the heat capacity. Half is carried by phonons that are faster than 1.5 km/s, and half by those that live longer than 1.6 ps. These medians follow whichever modes still carry the heat, so more scattering can raise them.", "By frequency, in steps of 50 cm⁻¹ from zero, the shares of the heat are 63, 16, 8, 2, 1, 0, 0, 1, 3 and 2%, with 3% above 500. By branch, counted from the lowest at each wavevector, the first 6 carry 31, 15, 10, 7, 8 and 3%, and the other 24 together 26%.", "These are the 8 modes with the largest shares of the heat on this mesh of 810 wavevectors, each with its number of equivalent wavevectors, its frequency, speed and lifetime, and their joint share: branch 1 at q = (1/9, 0, 0), ×4, 9 cm⁻¹, 1.5 km/s, 50 ps, 5.2%; branch 1 at q = (1/9, 0, 1/5), ×8, 13 cm⁻¹, 1.5 km/s, 21 ps, 3.8%; branch 3 at q = (0, 0, 1/5), ×2, 30 cm⁻¹, 4.6 km/s, 4.9 ps, 2.5%; branch 2 at q = (1/9, 0, 0), ×4, 10 cm⁻¹, 1.6 km/s, 18 ps, 2.4%; branch 4 at q = (1/9, 0, 1/5), ×8, 35 cm⁻¹, 3.7 km/s, 2.0 ps, 2.2%; branch 1 at q = (0, 0, 1/5), ×2, 10 cm⁻¹, 1.6 km/s, 36 ps, 2.1%; branch 2 at q = (0, 0, 1/5), ×2, 10 cm⁻¹, 1.6 km/s, 36 ps, 2.1%; branch 1 at q = (1/9, 1/9, 0), ×4, 14 cm⁻¹, 1.6 km/s, 19 ps, 1.9%. The modes nearest Γ also stand for the longer waves that the mesh misses, so their shares, and those of the lowest frequencies, depend on the mesh. The four-phonon rates are sampled at random, so the lifetime and share of a mode that is scattered mostly that way can be far off.", "It would be 36% higher without four-phonon scattering, the same with one isotope of each element, and the same by relaxation times. Tunnelling between modes gives 45% of it, or 0.34 W/(m K), which is left out of the shares of the heat above. Our own correction for the longest sound waves, which phono3py's mesh samples poorly, gives 6% of the conductivity. In grains of 100 nm, whose walls scatter every phonon, it is 0.72 W/(m K), or 95% as much. That includes 0.34 W/(m K) of tunnelling, which was calculated again with the walls' scattering added to the modes' widths. Of the heat in those grains, tunnelling aside, half is carried below 45 cm⁻¹ and nine tenths below 238, and the lowest three branches carry 53%. With tunnelling, the conductivity within such a grain is 0.70 W/(m K) along a, 0.70 along b and 0.76 along c. Tunnelling isn't calculated again for the mean values without four-phonon scattering and with one isotope of each element, but is held at 0.34 W/(m K).", "By the fitted force constants, the lowest optical mode at Γ is 33 cm⁻¹, with 84% of its kinetic energy on Ag and 15% on Ba; and the lowest mode of the waves that double the cell, at the zone-boundary point q = (0, 0, 1), is 29 cm⁻¹, moving the atoms mostly perpendicular to c, with 92% of its kinetic energy on Ag. Under 40 cm⁻¹ the fit can be off by tens of cm⁻¹, and can hide a weak instability. A mode can be low because its atoms are heavy, so these shares needn't show which atom is held most loosely.", "At 600 K its phonons are strongly damped. Heat then also shifts their frequencies, which is left out, and can change the value by a third or more.", "A separate calculation of its harmonic spectrum, by frozen waves, found no imaginary mode at its own wavevectors."]}, "run_times": {"this_property": ["Drawing of randomly displaced supercells: 1 s on 4 vCPUs (AMD EPYC).", "r²SCAN single point, 28 runs: from 8 s (50 atoms, 6 k-points) to 13 s (50 atoms, 9 k-points) on 16 vCPUs (AMD EPYC), summing to 4.7 min.", "r²SCAN single point, 58 runs: from 6 s (30 atoms, 4 k-points) to 34 s (40 atoms, 2×2×2 k-mesh) on 4 vCPUs (AMD EPYC), summing to 17 min.", "r²SCAN DFPT permittivity and Born charges with their ground state (10 atoms, 75 k-points, further k-points of its own for the field's response): 62 s on 4 vCPUs (Intel Xeon Platinum 8488C).", "phono3py and FourPhonon, phonon Boltzmann transport with three-phonon scattering and randomly sampled four-phonon processes, after a fit of force constants to given forces (10 atoms, 810 three-phonon q-points): 2.4 min on 16 vCPUs (AMD EPYC).", "Together these used 3.1 vCPU-hours."]}}